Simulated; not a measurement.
{"formula": "LaAu2Ge", "space_group": "P6_3/mmc", "property": "plasma frequency and Fermi velocity", "method": {"name": "r²SCAN", "program": "The DFT code and BoltzTraP2 26.3.1", "known_error": "In our tests on 28 metals, its plasma frequencies missed the measured ones by 13% in the median and were mostly too high, most of all in the magnets Fe and FeSn, at 1.7 and 2.6 times the measured."}, "notes": ["BoltzTraP2 interpolated the bands from 96 irreducible k-points. The sums over the Fermi surface are at 300 K, without spin–orbit coupling. The plasma frequency is Drude's, unscreened. All electrons are taken to have one mean free path λ, which isn't calculated. Correlations that make electrons heavier are left out."], "values": {"plasma_frequency_eV": 4.44, "rms_fermi_velocity_1e5_m_per_s": 5.7, "resistivity_times_mean_free_path_1e-16_ohm_m2": 15.5, "lowest_plasma_frequency_eV": 2.97, "highest_plasma_frequency_eV": 5.02, "resistivity_times_mean_free_path_along_best_axis_1e-16_ohm_m2": 12.5, "resistivity_times_mean_free_path_along_worst_axis_1e-16_ohm_m2": 30.2}, "structure": {"cell": {"a": 4.606, "c": 9.852}, "sites": [["La", "2c", "1/3", "2/3", 0.25], ["Au", "4f", "1/3", "2/3", 0.5884], ["Ge", "2a", 0, 0, 0]], "relaxed_in": "r²SCAN", "starting_structure": "a calculated one from the Alexandria database"}, "ground_state": {"method": "r²SCAN", "program": "dft", "energy_above_hull_meV_per_atom": 126, "magnetic_order": "none"}, "notes_on_the_results": {"notes": ["The plasma frequency is 5.02 eV in the ab plane and 2.97 along c, with a root mean square of 4.44. On their own k-mesh, these sums have 0.53 states per eV and atom at the Fermi level.", "The resistivity times λ is 12.5 × 10⁻¹⁶ Ω m² in the ab plane and 30.2 along c, with a harmonic mean of 15.5."]}, "run_times": {"this_property": ["r²SCAN single point with band energies, 2 runs (8 atoms, 324 k-points): 18 s (bands at 42 k-points) and 24 s (bands at 96 k-points) on 4 vCPUs (Intel Xeon).", "r²SCAN single point with band energies (8 atoms, 324 k-points, bands at 320 k-points): 19 s on 16 vCPUs (Intel Xeon).", "BoltzTraP2, band interpolation and Boltzmann transport, 2 runs (8 atoms, 7 bands): 7 s (42 irreducible k-points) and 7 s (96 irreducible k-points) on 4 vCPUs (AMD EPYC).", "Together these used 8.8 vCPU-minutes."]}}